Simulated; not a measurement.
{"formula": "GaNbO4", "space_group": "C2/m", "property": "electric field gradients and quadrupole couplings", "method": {"name": "r²SCAN", "program": "dft", "known_error": "In our tests on 74 crystals, 83 quadrupole couplings of various elements lay typically 10% from the measured ones, and within 25% four times in five, though small ones can be far off."}, "notes": ["The gradients are for atoms at rest. Vzz is the tensor's principal value of largest size. A coupling is the size of eQVzz/h, for the isotope's tabulated quadrupole moment Q (Stone, IAEA, INDC(NDS)-0833, 2021). A site's number counts its element's sites in the structure's order.", "The remaining notes are on the crystal's structure and ground state.", "In a wide-gap oxide of Ti, V, Nb, Ta, Mo or W, the gap in r²SCAN is typically 0 to 15% below the measured edge of absorption, by our tests."], "structure": {"cell": {"a": 12.491, "b": 3.795, "c": 6.622, "beta": 107.9}, "sites": [["Ga", "4i", 0.1976, 0, 0.316], ["Nb", "4i", 0.1035, 0, 0.7323], ["O", "4i", 0.0543, 0, 0.3649], ["O", "4i", 0.1379, 0, 0.0162], ["O", "4i", 0.259, 0, 0.6454], ["O", "4i", 0.3622, 0, 0.2979]], "relaxed_in": "r²SCAN", "starting_structure": "a calculated one from the Materials Project"}, "values": {"sites": {"Ga": {"Vzz_1e21_V_per_m2": 1.98, "asymmetry": 0.03, "Vzz_axis": "towards a neighbouring O", "isotope": "69Ga", "quadrupole_coupling_size_MHz": 8.19, "highest_NQR_line_MHz": 4.1}, "Nb": {"Vzz_1e21_V_per_m2": -3.0, "asymmetry": 0.42, "isotope": "93Nb", "quadrupole_coupling_size_MHz": 23.2, "highest_NQR_line_MHz": 3.81}, "O1": {"Vzz_1e21_V_per_m2": 4.23, "asymmetry": 0.29, "isotope": "17O", "quadrupole_coupling_size_MHz": 2.62, "highest_NQR_line_MHz": 0.773}, "O2": {"Vzz_1e21_V_per_m2": 3.17, "asymmetry": 0.15, "isotope": "17O", "quadrupole_coupling_size_MHz": 1.96, "highest_NQR_line_MHz": 0.587}, "O3": {"Vzz_1e21_V_per_m2": 3.0, "asymmetry": 0.21, "isotope": "17O", "quadrupole_coupling_size_MHz": 1.86, "highest_NQR_line_MHz": 0.552}, "O4": {"Vzz_1e21_V_per_m2": -4.23, "asymmetry": 0.77, "isotope": "17O", "quadrupole_coupling_size_MHz": 2.62, "highest_NQR_line_MHz": 0.719}}}, "ground_state": {"method": "r²SCAN", "program": "dft", "energy_above_hull_meV_per_atom": 0, "magnetic_order": "none"}, "notes_on_the_results": {"notes": ["By Löwdin's projections, Ga's p orbital along the axis of Vzz holds 0.42 electrons, and the two across it 0.43 each on average. These counts move charge from anions to cations, so they compare only between sites with like neighbours, and to about 0.03 electron. In our tests an imbalance of under 0.2 electron followed the gradient poorly."]}, "run_times": {"this_property": ["r²SCAN single point with electric field gradients (12 atoms, 270 k-points): 17 s on 4 vCPUs (AMD EPYC).", "r²SCAN single point (12 atoms, 270 k-points): 24 s on 4 vCPUs (AMD EPYC).", "Together these used 2.7 vCPU-minutes."]}}